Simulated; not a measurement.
{"formula": "K2ZnTiSe4", "space_group": "I-4", "property": "relaxed structure and formation energy", "method": {"name": "r²SCAN+rVV10", "program": "dft"}, "notes": ["A learned potential took the relaxation's first steps, and DFT finished it. No distortion of lower symmetry was looked for, except any that an order of spins or orbitals brings, so the crystal may be unstable against one.", "The hull is built from a list of measured and predicted phases of these elements, in the same method. Most of those were relaxed by a learned potential and then loosely by DFT, which in a few left the potential's cell as it was.", "In our tests the cohesive energies of 22 transition metals missed by 0.4 eV per atom on average, and a compound carries its elements' errors in proportion.", "A label such as K1 counts that element's sites, in the structure's order.", "The formation energy is relative to bcc K, hcp Zn, ω-Ti (lower in r²SCAN+rVV10 than its usual form) and trigonal Se.", "Our list of phases has no other structure of this formula, so none was compared.", "The gap in r²SCAN+rVV10 is typically 20 to 30% too narrow, by our tests."], "structure": {"cell": {"a": 7.276, "c": 8.808}, "sites": [["K", "2a", 0, 0, 0], ["K", "2c", 0, 0.5, 0.25], ["Zn", "2b", 0, 0, 0.5], ["Ti", "2d", 0, 0.5, 0.75], ["Se", "8g", 0.1582, 0.2606, 0.6176]], "relaxed_in": "r²SCAN+rVV10", "before_relaxation": {"source": "a calculated one from the Alexandria database", "space_group": "I-4", "cell": {"a": 7.277, "c": 9.486}, "sites": [["K", "2a", 0, 0, 0], ["K", "2c", 0, 0.5, 0.25], ["Zn", "2b", 0, 0, 0.5], ["Ti", "2d", 0, 0.5, 0.75], ["Se", "8g", 0.1546, 0.2596, 0.6218]]}}, "values": {"formation_energy_eV_per_atom": -1.22, "energy_above_hull_meV_per_atom": 71, "cohesive_energy_eV_per_atom": 3.63, "band_gap_eV": 1.62, "gap_is_direct": false, "least_direct_gap_eV": 1.83, "density_g_per_cm3": 3.61, "volume_Å3_per_atom": 29.14, "magnetic_order": "none", "dimensions_of_bonding": 3, "is_polar": false, "nearest_neighbours_Å": {"Ti–Se": 2.39, "Zn–Se": 2.45, "K–Se": 3.21}, "neighbours": {"K1": "8 Se (4 at 3.21 and 4 at 4.03 Å)", "K2": "8 Se (4 at 3.34 and 4 at 3.85 Å) [distorted KSe₈ triangular dodecahedron]", "Zn": "4 Se at 2.45 Å [ZnSe₄, with angles of 100 and 130°]", "Ti": "4 Se at 2.39 Å [TiSe₄ tetrahedron, angles 104 to 122°]", "Se": "1 Ti at 2.39 Å, 1 Zn at 2.45 Å (Ti–Se–Zn 123°) and 4 K (2 at 3.21 to 3.34 and 2 at 3.85 to 4.03 Å)"}, "lowest_mixture_of_other_formulas": [{"formula": "K2TiSe3", "space_group": "C2/c", "share_of_atoms": 0.75, "formation_energy_eV_per_atom": -1.446, "structure_is_by_analogy": true}, {"formula": "ZnSe", "space_group": "F-43m", "share_of_atoms": 0.25, "formation_energy_eV_per_atom": -0.828, "structure_is_from": "the Materials Project"}], "energy_above_that_mixture_meV_per_atom": 71}, "notes_on_the_results": {"notes": ["Through its 4 Se, Zn shares corners with 4 Ti. Through its 4 Se, Ti shares corners with 4 Zn. That count leaves out K.", "No moments survive from a start with parallel spins.", "The band gap is indirect, from the zone-boundary point k = (0.5, 0.5, 0.5) to the zone-boundary point k = (0, 0, 1). The least direct gap lies at a point near k = (0.14, 0.03, 1). Here k is in the reciprocal axes of the conventional cell."], "on_the_method": {"known_error": "On compounds with a large volume per atom in our tests, it missed measured formation enthalpies by 0.06 eV per atom and volumes by 1.7% on average. Its competing phases and elements may have used any of our builds. Put on one zero, their energies agreed within 0.13 meV per atom in nine of ten, but about one magnetic run in fifty ended in another state."}}, "run_times": {"relaxation_and_ground_state": ["The learned potential PET-MAD, first guess at the structure, which DFT may not use (8 atoms): 17 s on 4 vCPUs (AMD EPYC).", "r²SCAN+rVV10 single point, 2 runs (8 atoms): 8 s (4×4×4 k-mesh, spin-polarised) and 9 s (192 k-points) on 4 vCPUs (AMD EPYC).", "r²SCAN+rVV10 relaxation (8 atoms, 4×4×4 k-mesh, 5 steps): 9 s on 4 vCPUs (AMD EPYC).", "r²SCAN+rVV10 single point with band energies, 4 runs (8 atoms, 4×4×4 k-mesh): from 6 s (bands at 16 k-points) to 10 s (bands at 42 k-points) on 4 vCPUs (AMD EPYC), summing to 30 s.", "Together these used 4.9 vCPU-minutes."]}}